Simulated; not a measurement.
{"formula": "AlP", "space_group": "F-43m", "property": "a dopant's or impurity's charge states, levels and formation energy", "of": {"defect": "B on Al's site"}, "series": ["Guests on Al's site in AlP (F-43m)", "B on Al's site in different crystals"], "results": {"r²SCAN": {"method": {"name": "r²SCAN supercell at one k-point, searched from several starting structures in PBEsol, corrected for its size, and set against HSE06's band edges, with the energies of the states that are stable or nearly so from a larger supercell of 128 atoms", "program": "VASP 6.6.1 for the supercells and the alignment of the band edges, and our DFT code for the host's permittivities, gap in HSE06 and competing phases, with our own scripts for the search, the relaxations and the size correction", "known_error": "As it's run here, against 16 measured levels of s and p elements on a site (12 in Si or Ge), this method was 0.09 eV off on average, or 7% of the gap (34% at worst), where guessing mid-gap is 31% off. That passed our mark. It gave no value for 2 more. The tests of the method as it's run here weren't blind: the calculation, and our rules for which values count, were refined after results on those cases had been seen, though nothing was fitted to them. Formation energies were checked only for 8 interstitial 3d metals in Si, and were 0.43 eV (16%) from measured ones on average, and mostly too low.", "formation_energies": "They are VASP's, all lowered by 0.02 eV, which is our DFT code's difference from it on single points at a charge of 0, each with its own elements. That is because VASP's PAW files here are lighter."}, "values": {"host_band_gap_in_HSE06_eV": 2.28, "stable_charges": [0], "transition_levels": [], "formation_energy_with_fermi_level_at_valence_band_top_eV": {"+2": 2.27, "0": 1.5, "-1": 4.4}, "formation_energy_with_fermi_level_in_mid_gap_eV": 1.5, "growth_for_these_energies": {"favours_the_defect": "most", "chemical_potentials_from_elements_at_0_K_eV": {"B": -0.26, "Al": -0.79}, "in_equilibrium_with": ["solid BP from the Materials Project"]}}, "bader_charges": {"method": "Bader's partition of r²SCAN's density in our DFT code, on VASP's structures and spins, in units of e. They are usually much smaller than formal charges.", "by_the_cell's_charge": {"0": {"guest": 0.54, "atom_that_it_replaces": 2.21, "nearest_neighbours": [{"element": "P", "count": 4, "mean_charge": -1.75, "in_the_perfect_crystal": -2.21}]}}}, "second_code": {"method": "Our DFT code repeated the stable states in r²SCAN as single points on VASP's structures and spins, with its own PAW files and its own energies of the elements. It then searched each for a lower electronic state, with the spin free and the atoms held. The structures, the band edges, any change in a larger supercell and any hydrogen-like estimate are taken from the first calculation, so those aren't checked.", "formation_energy_from_the_elements_in_mid_gap": {"VASP_eV": 2.05, "dft_eV": 2.03, "difference_as_percent": -1.0}, "search_by_charge": {"0": "It found no state more than 0.05 eV lower."}}}, "HSE06": {"method": {"name": "HSE06 supercell at one k-point, with the atoms relaxed from where r²SCAN left them after a search in PBEsol, and corrected for its size, with r²SCAN's changes of energy in a larger supercell of 128 atoms", "program": "Our DFT code, after the semilocal runs in VASP 6.6.1, with our own scripts for the search, the relaxations and the size correction", "known_error": "As it's run here, against 18 measured levels of s and p elements on a site (13 in Si or Ge), this method was 0.08 eV off on average, or 9% of the gap (36% at worst), and mostly too high, where guessing mid-gap is 32% off. That passed our mark. The tests of the method as it's run here weren't blind: the calculation, and our rules for which values count, were refined after results on those cases had been seen, though nothing was fitted to them."}, "values": {"host_band_gap_eV": 2.28, "stable_charges": [0], "transition_levels": []}}, "DD-RSH-CAM": {"method": {"name": "DD-RSH-CAM supercell at one k-point, with the atoms relaxed from where r²SCAN left them after a search in PBEsol, and corrected for its size, with r²SCAN's changes of energy in a larger supercell of 128 atoms", "program": "Our DFT code, after the semilocal runs in VASP 6.6.1, with our own scripts for the search, the relaxations and the size correction", "known_error": "As it's run here, against 16 measured levels of s and p elements on a site (13 in Si or Ge), this method was 0.10 eV off on average, or 10% of the gap (42% at worst), and mostly too high, where guessing mid-gap is 31% off. That passed our mark. It gave no value for 2 more. The tests of the method as it's run here weren't blind: the calculation, and our rules for which values count, were refined after results on those cases had been seen, though nothing was fitted to them."}, "values": {"host_band_gap_eV": 2.49, "stable_charges": [0], "transition_levels": []}}}, "agreement": "The functionals r²SCAN, HSE06 and DD-RSH-CAM agree that this defect stays neutral, with no donor or acceptor level. These results aren't independent: the hybrids start from r²SCAN's structures and spins, or from each other's, and try no other charge, and r²SCAN takes HSE06's band edges.", "formation_energy_from_the_elements_in_mid_gap": {"about": "The guest comes from its element at 0 K, and any atom that it replaces returns to its own, so no compound limits their chemical potentials. The Fermi level is in the middle of HSE06's gap, and each method has its own lowest charge there. The elements have r²SCAN's structures and magnetic orders in each method, but for weak moments and moves worth under 0.05 eV, and any change that r²SCAN found in a larger supercell is added in each. Unless it's noted otherwise, the r²SCAN and rev-vdW-DF2 values are VASP's, shifted by our DFT code's difference from it on single points in r²SCAN. The HSE06 value comes from the same code and supercells as its levels, with no dispersion forces. The rev-vdW-DF2 value comes from single points in VASP on r²SCAN's structures and spins, at each charge within 0.5 eV of the lowest in r²SCAN. HSE06's and rev-vdW-DF2's formation energies haven't been checked against measurements.", "r²SCAN": {"program": "VASP, shifted towards our DFT code", "charge": 0, "energy_eV": 2.03}, "HSE06": {"program": "our DFT code", "charge": 0, "energy_eV": 2.04, "by_charge_with_fermi_level_at_valence_band_top_eV": {"0": 2.04}}, "rev-vdW-DF2": {"program": "VASP, shifted towards our DFT code", "charge": 0, "energy_eV": 1.74}, "agreement": {"on_the_sign": "they agree", "spread_eV": 0.3, "spread_as_percent_of_the_mean_size": 15}}, "explaining_quantities": {"about": "These are for the first supercell, and the charges that came out stable, except those whose energy is only an estimate. Each functional relaxes from the last one's structure, and stops once it's predicted to gain under 8 meV more (16 in r²SCAN, after its first step), so distances may be a few hundredths of an Å off its own minimum, or still the last one's. One k-point can split bonds that should be equal, by as much as 6% for a soft centre in a narrow gap, and so a splitting of that size doesn't show a real distortion. A guest's move off its site may be false too. Orbitals are Kohn–Sham ones at the supercell's one k-point, which misses the band edges, and count from that functional's own valence-band top with no correction for the cell's charge, so they aren't transition levels. The nearest atoms needn't all be bonded.", "host_band_edges_on_r²SCAN's_structure_with_the_mean_potentials_aligned": {"r²SCAN": {"valence_band_top_eV": 0.0, "conduction_band_bottom_eV": 1.93}, "HSE06": {"valence_band_top_eV": -0.3, "conduction_band_bottom_eV": 1.98}}, "host_static_permittivity_in_r²SCAN_principal_values": [9.5, 9.5, 9.5], "r²SCAN": {"moments_and_shares": "within VASP's atomic spheres", "nearest_atoms_of_the_replaced_atom_Å": {"P": [2.37, 2.37, 2.37, 2.37]}, "by_charge": {"0": {"no_atom_moved_in_this_functional": true, "nearest_atoms_Å": {"P": [2.09, 2.09, 2.09, 2.09]}, "guest_off_its_site_Å": 0.01, "largest_move_of_a_host_atom_Å": 0.29, "the_cell's_moment_μB": 0, "highest_filled_orbital": {"eV": -0.03, "percent_on_the_guest": 1}, "lowest_empty_orbital": {"eV": 2.43, "percent_on_the_guest": 21}}}}, "HSE06": {"moments_and_shares": "Hirshfeld's and Voronoi's, in our DFT code", "nearest_atoms_of_the_replaced_atom_Å": {"P": [2.37, 2.37, 2.37, 2.37]}, "by_charge": {"0": {"no_atom_moved_in_this_functional": true, "nearest_atoms_Å": {"P": [2.09, 2.09, 2.09, 2.09]}, "guest_off_its_site_Å": 0.01, "largest_move_of_a_host_atom_Å": 0.29, "the_cell's_moment_μB": 0, "highest_filled_orbital": {"eV": -0.07, "percent_on_the_guest": 1}, "lowest_empty_orbital": {"eV": 2.84, "percent_on_the_guest": 5}}}}, "DD-RSH-CAM": {"moments_and_shares": "Hirshfeld's and Voronoi's, in our DFT code", "nearest_atoms_of_the_replaced_atom_Å": {"P": [2.37, 2.37, 2.37, 2.37]}, "by_charge": {"0": {"no_atom_moved_in_this_functional": true, "nearest_atoms_Å": {"P": [2.09, 2.09, 2.09, 2.09]}, "guest_off_its_site_Å": 0.01, "largest_move_of_a_host_atom_Å": 0.29, "the_cell's_moment_μB": 0, "highest_filled_orbital": {"eV": -0.07, "percent_on_the_guest": 1}, "lowest_empty_orbital": {"eV": 3.05, "percent_on_the_guest": 5}}}}}, "structure": {"host": {"relaxed_in": "r²SCAN", "relaxed_by": "our DFT code", "cell": {"a": 5.478}, "sites": [["Al", "4a", 0, 0, 0], ["P", "4c", 0.25, 0.25, 0.25]], "starting_structure": "a measured one from the Crystallography Open Database"}, "defect_in_r²SCAN": {"supercell_vectors_Å": [[-8.218, 0.0, 8.218], [0.0, 8.218, 8.218], [-8.218, 8.218, 0.0]], "the_16_nearest_atoms_from_the_guest_by_charge_Å": {"0": [["P", 1.21, -1.19, -1.21], ["P", -1.21, -1.19, 1.21], ["P", 1.2, 1.22, 1.2], ["P", -1.2, 1.22, -1.2], ["Al", 0.0, -2.68, -2.7], ["Al", 0.0, -2.68, 2.7], ["Al", -2.7, -2.68, 0.0], ["Al", 2.7, -2.68, 0.0], ["Al", 2.69, 0.02, 2.69], ["Al", -2.69, 0.01, -2.69], ["Al", -2.7, 0.02, 2.69], ["Al", 2.69, 0.02, -2.7], ["Al", -2.69, 2.71, 0.01], ["Al", -0.01, 2.71, 2.69], ["Al", 0.0, 2.71, -2.69], ["Al", 2.69, 2.71, -0.01]]}}}, "notes": {"on all the methods": ["Charges from +2 to −2 were calculated, in a supercell of 54 atoms whose images lie 11.6 Å apart. There, at one mean-value k-point, away from Γ, VASP relaxed 19 defect structures with PBEsol, and then, with r²SCAN, the best at each charge that the defect held. A relaxation stops, often at its first step in the second functional, once it is predicted to gain under 4 meV more in the first or 8 meV in the second (16 after its first step), and that gain is counted. One that runs out of steps may have up to 50 meV left. The size correction (after Kumagai and Oba) uses a static permittivity of 9.5. Of the structures in PBEsol, 4 began from random distortions, at a charge of 0. Where PBEsol left other forms near the best there, the lowest few were relaxed in r²SCAN too. That stage found no clearly lower state that is counted.", "At a charge of 0, it has 4 P at 2.09 Å, where Al had 4 P at 2.37 Å.", "An electron that might trap itself beside it wasn't sought.", "Only the nearest neighbours are listed, so longer bonds may be left out.", "Every value leaves out spin–orbit coupling, which in r²SCAN narrows the host's gap by 0.02 eV (1%).", "The host was relaxed with its symmetry kept. On a coarser k-mesh that both codes took, VASP's gap with the supercell's PAW files differs from our DFT code's in HSE06 by +0.004 eV (+0.2%), and in DD-RSH-CAM by +0.014 eV (+0.6%).", "DD-RSH-CAM's share of exact exchange comes from the electronic permittivity in r²SCAN, and wasn't made self-consistent. Fitted to the screening in the random-phase approximation on r²SCAN's bands, its inverse range is 1.23 Å⁻¹.", "The search can still miss a lower structure. In 91 settled defects of a random sample, twelve further random starting structures at each charge that they held lowered the least energy at some Fermi level by over 0.1 eV in 11, in r²SCAN's first supercell. The median of those falls was 0.4 eV (17% of the gap), and the largest 1.9 eV. Counting unstable charges too, 27 of 424 states fell by over 0.1 eV. This record's values include no such further random structures.", "To scale any error here, 0.1 eV is 4.4% of this crystal's gap in HSE06. The tests and other runs of ours that the methods' notes cite mostly used earlier builds of the programs."], "on r²SCAN": ["Aligned by the mean electrostatic potential, HSE06's valence-band top lies 0.30 eV below r²SCAN's, and its conduction-band bottom 0.05 eV above r²SCAN's, whose gap is 1.93 eV with the supercell's settings. Unless it is said below, a deep level stays put while those edges move, so its depth changes by that edge's shift.", "With r²SCAN, VASP also relaxed the states that are stable or nearly so in a larger supercell, of 128 atoms whose images lie 15.5 Å apart, and corrected them likewise. That changed their energies by −0.13 eV at 0. The results include those changes, while the structures are the first cell's. Any other charge takes the change of the nearest one that was repeated. Counting from the valence-band top, the first cell alone gave no level in the gap. A still larger cell might move the formation energy by up to as much again, either way.", "The defect is neutral at every Fermi level, with no level in the gap. No positive state was found to be stable in the gap (though the crossing (+2/0) lies only 0.38 eV inside the valence band).", "At a charge of +2 it or the atoms near it can rearrange, but the best such structure that was found misses being stable by 0.76 eV where it comes nearest: it has 4 P at 2.01 to 2.09 Å, where Al had 4 P at 2.37 Å, and lies 0.3 Å off the site, and 2 P atoms have moved 0.7 to 0.9 Å towards the defect's site, and two P have formed a bond of 2.26 Å.", "With the Fermi level at the valence-band top, the formation energy is 7.69 eV at a charge of −2. By these runs that charge is never stable, and in a larger cell the defect may not keep it.", "At a charge of −1, where it isn't stable, the last carriers may be the band's own, which only so small a cell holds near the defect.", "The chemical potentials rest on energies at 0 K in r²SCAN, by our DFT code, of the elements, the host and any competing phases, each relaxed within its symmetry and searched for lower magnetic states in small cells. Those phases were picked from lists of known and predicted crystals by earlier calculations and learned potentials' estimates, so one may have been missed. Unmeasured cells that seem to be only the host with a little of the guest weren't counted.", "The formation energy depends only on the difference between the two chemical potentials, and other pairs may give the same."], "on HSE06": ["Our DFT code then relaxed the perfect cell and four of the defect's structures in HSE06, on the same lattice. The perfect cell's atoms hardly moved. The valence-band top is the perfect cell's highest level, moved by HSE06's step from its k-point to the true top, and the gap of 2.3 eV is HSE06's by our DFT code.", "At each structure's end our DFT code searched for a lower electronic state, with the net spin free. The atoms were held in that search, so it can miss a state that is lower only once they have moved. For the states that count it found none more than 0.03 eV lower.", "With r²SCAN, VASP also relaxed the states that are stable or nearly so in a larger supercell, of 128 atoms whose images lie 15.5 Å apart, and corrected them likewise. That changed their energies by −0.13 eV at 0. HSE06 wasn't run in that cell, and its energies at those charges are given the same changes. Any other charge takes the change of the nearest one that was repeated.", "The defect is neutral at every Fermi level, with no level found in the gap. No positive state was found to be stable in the gap (though the crossing (+2/0) lies only 0.40 eV inside the valence band). No negative state was found to be stable in the gap.", "Counting from the valence-band top, the study from r²SCAN's energies, in the same gap, has no level in the gap.", "The defect's own relaxation in HSE06 gained 0.01 eV at +2, 0.00 eV at 0, 0.00 eV at −1 and 0.00 eV at −2."], "on DD-RSH-CAM": ["Our DFT code then relaxed the perfect cell and four of the defect's structures in DD-RSH-CAM, on the same lattice. The perfect cell's atoms hardly moved. The valence-band top is the perfect cell's highest level, moved by DD-RSH-CAM's step from its k-point to the true top, and the gap of 2.5 eV is DD-RSH-CAM's by our DFT code. DD-RSH-CAM's share of exact exchange falls from 100% at short range to 14% at long range, which is the inverse of the crystal's electronic permittivity, and is half way between at 0.4 Å.", "At each structure's end our DFT code searched for a lower electronic state, with the net spin free. The atoms were held in that search, so it can miss a state that is lower only once they have moved. For the states that count it found none more than 0.03 eV lower.", "With r²SCAN, VASP also relaxed the states that are stable or nearly so in a larger supercell, of 128 atoms whose images lie 15.5 Å apart, and corrected them likewise. That changed their energies by −0.13 eV at 0. DD-RSH-CAM wasn't run in that cell, and its energies at those charges are given the same changes. Any other charge takes the change of the nearest one that was repeated.", "The defect is neutral at every Fermi level, with no level found in the gap. No positive state was found to be stable in the gap (though the crossing (+2/0) lies only 0.28 eV inside the valence band). No negative state was found to be stable in the gap (though the crossing (0/−1) lies only 0.43 eV inside the conduction band).", "Counting from the valence-band top, the study from r²SCAN's energies, in HSE06's gap of 2.3 eV, has no level in the gap.", "At a charge of +2 it can rearrange, but the best such structure that was found misses being stable by 0.56 eV where it comes nearest: it has 4 P at 2.01 to 2.09 Å, where Al had 4 P at 2.37 Å, and lies 0.3 Å off the site, and 2 P atoms have moved 0.7 to 0.9 Å towards the defect's site, and two P have formed a bond of 2.25 Å.", "The defect's own relaxation in DD-RSH-CAM gained 0.01 eV at +2, 0.00 eV at 0, 0.00 eV at −1 and 0.00 eV at −2."]}, "run_times": ["HSE06 single point, with a search for lower states, in our DFT code (54 atoms): 95 s on 8 vCPUs (AMD EPYC).", "HSE06 relaxation, with a search for lower states, in our DFT code, 5 runs (54 atoms): 46 to 376 s each on 8 vCPUs (AMD EPYC, Intel Xeon).", "HSE06 band edges of the host in our DFT code (2 atoms): 4 s on 16 vCPUs (AMD EPYC).", "DD-RSH-CAM single point, with a search for lower states, in our DFT code (54 atoms): 90 s on 8 vCPUs (AMD EPYC).", "DD-RSH-CAM relaxation, with a search for lower states, in our DFT code, 5 runs (54 atoms): 49 to 438 s each on 8 vCPUs (AMD EPYC, Intel Xeon).", "DD-RSH-CAM band edges of the host in our DFT code (2 atoms): 5 s on 16 vCPUs (AMD EPYC).", "HSE06 single point of a reference in our DFT code, 2 runs (1 to 12 atoms): 11 to 18 s each on 8 vCPUs (AMD EPYC).", "r²SCAN single point, with a search for lower states, in our DFT code, 2 runs (54 atoms): 20 to 43 s each on 8 vCPUs (AMD EPYC, Intel Xeon).", "r²SCAN single point of a reference in our DFT code, 2 runs (1 to 12 atoms): 3 s each on 8 vCPUs (AMD EPYC)."]}